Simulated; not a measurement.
{"series": "Ni adatoms on Rh(111), under strain", "what_changes": "the biaxial strain", "about": "These values are gathered from the members' own records, and the series may have further members that aren't given here. A pair of members is compared in the methods that have both. The methods disagree on it if two put it in opposite orders, each by more than any stated margin, and it's otherwise too close to tell if one is within that margin. Signs are counted likewise. A percentage is null where the mean size is within the margin. Agreement between methods doesn't show that they're right.", "quantities": [{"quantity": "barrier for hopping, in the easiest direction, in eV", "methods_and_checks": [{"for": ["3% of biaxial compression", "1.5% of biaxial compression", "1.5% of biaxial tension", "3% of biaxial tension"], "about": "Plane-wave PAW in the DFT code. Sites and paths were searched on a learned potential that was corrected to each member's first method, and were converged in every semilocal one, while any hybrid's values are single points. A barrier for hopping is the highest saddle on the lowest route that was found from the adatom's lowest site to a copy of it, less that site's energy. On flat faces, mostly of metals, r²SCAN+rVV10's barriers have a median error of 26% against 87 measurements, which misses our mark of 20%. No strained, capped, alloyed or partly covered metal was among them."}, {"for": ["no strain"], "about": "Plane-wave PAW in the DFT code. Sites and paths were searched on a learned potential that was corrected to each member's first method, and were converged in every semilocal one, while any hybrid's values are single points. A barrier for hopping is the highest saddle on the lowest route that was found from the adatom's lowest site to a copy of it, less that site's energy. On flat faces, mostly of metals, r²SCAN+rVV10's barriers have a median error of 26% against 87 measurements, which misses our mark of 20%."}], "members": [{"member": "3% of biaxial compression", "note": "Its own record lists a doubt.", "PBEsol": 0.152, "r²SCAN+rVV10": 0.183, "RPBE": 0.142}, {"member": "1.5% of biaxial compression", "note": "Its own record lists a doubt.", "PBEsol": 0.152, "r²SCAN+rVV10": 0.185, "RPBE": 0.143}, {"member": "no strain", "note": "Its own record lists a doubt.", "PBEsol": 0.147, "r²SCAN+rVV10": 0.187, "RPBE": 0.139}, {"member": "1.5% of biaxial tension", "note": "Its own record lists a doubt.", "PBEsol": 0.161, "r²SCAN+rVV10": 0.208, "RPBE": 0.153}, {"member": "3% of biaxial tension", "note": "Its own record lists a doubt.", "PBEsol": 0.22, "r²SCAN+rVV10": 0.256, "RPBE": 0.188}], "agreement": {"margin": 0.02, "all methods": {"on_each_member's_sign": {"agree": 5, "disagree": 0}, "on_each_pair's_order": {"agree": 4, "disagree": 0, "too_close_to_tell": 6}}, "r²SCAN+rVV10 against PBEsol": {"on_each_member's_sign": {"agree": 5, "disagree": 0}, "on_each_pair's_order": {"agree": 4, "disagree": 0, "too_close_to_tell": 6}, "mean_difference": 0.0374, "mean_absolute_difference_as_percent_of_the_mean_size": 22.5, "mean_absolute_difference_in_changes_between_members_as_percent_of_their_mean_size": 25.2}, "RPBE against PBEsol": {"on_each_member's_sign": {"agree": 5, "disagree": 0}, "on_each_pair's_order": {"agree": 4, "disagree": 0, "too_close_to_tell": 6}, "mean_difference": -0.0134, "mean_absolute_difference_as_percent_of_the_mean_size": 8.1, "mean_absolute_difference_in_changes_between_members_as_percent_of_their_mean_size": 32.3}}}, {"quantity": "adsorption energy, in eV", "methods_and_checks": ["Plane-wave PAW in the DFT code. Sites and paths were searched on a learned potential that was corrected to each member's first method, and were converged in every semilocal one, while any hybrid's values are single points. An adsorption energy is from the clean slab and the free atom, and is negative where the atom binds. Against 26 measured adsorption energies of metal atoms, nearly all on metals, r²SCAN+rVV10's median error is 26% (0.53 eV; always guessing the measured median gives 15%), and it binds too strongly in 21. That misses our mark of 10%."], "members": [{"member": "3% of biaxial compression", "note": "Its own record lists a doubt.", "PBEsol": -4.272, "r²SCAN+rVV10": -3.778, "RPBE": -3.205}, {"member": "1.5% of biaxial compression", "note": "Its own record lists a doubt.", "PBEsol": -4.288, "r²SCAN+rVV10": -3.777, "RPBE": -3.202}, {"member": "no strain", "note": "Its own record lists a doubt.", "PBEsol": -4.295, "r²SCAN+rVV10": -3.782, "RPBE": -3.196}, {"member": "1.5% of biaxial tension", "note": "Its own record lists a doubt.", "PBEsol": -4.323, "r²SCAN+rVV10": -3.813, "RPBE": -3.22}, {"member": "3% of biaxial tension", "note": "Its own record lists a doubt.", "PBEsol": -4.415, "r²SCAN+rVV10": -3.86, "RPBE": -3.28}], "agreement": {"margin": 0.02, "all methods": {"on_each_member's_sign": {"agree": 5, "disagree": 0}, "on_each_pair's_order": {"agree": 5, "disagree": 0, "too_close_to_tell": 5}}, "r²SCAN+rVV10 against PBEsol": {"on_each_member's_sign": {"agree": 5, "disagree": 0}, "on_each_pair's_order": {"agree": 7, "disagree": 0, "too_close_to_tell": 3}, "mean_difference": 0.517, "mean_absolute_difference_as_percent_of_the_mean_size": 12.0, "mean_absolute_difference_in_changes_between_members_as_percent_of_their_mean_size": 38.9}, "RPBE against PBEsol": {"on_each_member's_sign": {"agree": 5, "disagree": 0}, "on_each_pair's_order": {"agree": 5, "disagree": 0, "too_close_to_tell": 5}, "mean_difference": 1.1, "mean_absolute_difference_as_percent_of_the_mean_size": 25.4, "mean_absolute_difference_in_changes_between_members_as_percent_of_their_mean_size": 47.7}}}]}